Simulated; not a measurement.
{"material": "amorphous SiO₂/largely crystalline HfO₂ with an oxide layer of 75% Gd and 25% Th", "family": "dipole layers between amorphous silica and largely crystalline hafnia", "design": {"dopant": "Gd", "codopant": "Th", "share": 25}, "added_cations_1e14_per_cm2": {"Gd": 5.44, "Th": 1.81}, "method": "Learned potentials made this structure. NEP89 quenched the two films, and PET-MAD relaxed them, and then, with every mass set to 25 u, melted the middle of the stack at 5000 K, held it at 3200 K for 4.5 ps, cooled it to 1400 K in 9 ps and then to 100 K, and relaxed it. r²SCAN in VASP at 420 eV (PAW, Γ point, dipole correction) then relaxed it for up to 12 steps, towards 0.12 eV/Å. Atoms tagged 0 stayed where the potentials put them, and those tagged 2 moved as one body. A threshold shift is the vacuum step of a blank, which is the same stack with a layer of HfO₂, less this stack's. The learned potential is poor for open 4f shells, so it melted Y in place of Gd, and only the DFT relaxation tells the two apart. There Gd is trivalent, with its 4f electrons held in the core, so their levels are left out of the gap. Our DFT code has no PAW file of Eu, Gd or Yb with 4f in the core, so VASP calculated these cells. The undoped ones are our DFT code's.", "check_against_measurements": "This method missed its check: for six elements, differences between mean shifts were 0.32 V off, where 0.25 was allowed and predicting no change gives 0.44. That supports a large change's direction, and not its size. The other quantities are unchecked. Measured with Gd alone, in other stacks: about −0.35 V from a cap of unknown dose, though +0.11 V without the gate's silicon overlayer (Caraveo-Frescas et al., Applied Physics Letters, 2012). No measured shift was compared for Th.", "limits": "There is no silicon channel, gate metal or fixed charge, and the layer was put at the interface by hand. The potentials have no explicit long-range electrostatics. PET-MAD's energies favour large dipoles more than r²SCAN's do, so it probably exaggerates differences between layers. The slab's free faces can set its gap. The melt's height is fixed by an assumed volume for each oxide, which the added thickness mostly repeats.", "note": "This is one small glass. Its step scatters from glass to glass by 0.6 to 1.2 V, depending on the layer, so only the mean of many is a prediction. A state's shares are of its weight inside VASP's PAW spheres, and another division would give other shares.", "zero_of_the_shifts": "The blank only adds HfO₂ to HfO₂, which should shift nothing, yet its vacuum step lies 0.26 ± 0.05 V from that of the stack with no layer, for an unknown cause. So the zero of these shifts is unsure by about that much, and those from the blank were mostly more negative than the measured ones.", "threshold_shift_of_all_cells_V": {"mean": -0.355, "standard_error": 0.073, "cells": 128, "mean_from_the_stack_with_no_layer": -0.09}, "r2SCAN": {"vacuum_step_hafnia_less_silica_eV": 0.241, "slab_gap_eV": 2.647, "highest_filled_state_shares": {"O": 0.92, "Si": 0.0, "Hf": 0.06, "Gd": 0.01, "Th": 0.01}, "lowest_empty_state_shares": {"O": 0.48, "Si": 0.52, "Hf": 0.0, "Gd": 0.0, "Th": 0.0}, "threshold_shift_V": -1.849, "largest_force_left_eV_per_angstrom": 0.839, "dopants": {"Gd": {"effective_coordination_number": 5.44, "oxygen_bond_angstrom": 2.312, "share_of_its_oxygens_on_Si": 0.58, "share_of_its_oxygens_on_Hf": 0.5}, "Th": {"effective_coordination_number": 5.5, "oxygen_bond_angstrom": 2.322, "share_of_its_oxygens_on_Si": 0.33, "share_of_its_oxygens_on_Hf": 0.67}}, "Si_O_Si_bridges": 40, "oxygens_on_one_Si": 15, "O_O_bonds": 0}, "structure_from_the_learned_potentials": {"cell_angstrom": [10.5, 10.5, 29.0], "elements": "O O O Si O Si O Si O O O Si Si O Si O Si O O Si O O O Si Si O O O Si Si O Si O Si O Si O Si O Si O O Si O Si O O O O Si O O O O O O O O O O Si O Si O Si O O O O O Si O Hf Hf O Hf O O O O O O Hf O Hf Hf O Hf O Hf O O O O O Hf Hf Hf O O Hf O Hf O O O O Hf Hf O O O Hf O O O Hf O O Hf O O O Hf O O O O O O Hf O Hf O O O Hf O O Hf O O Hf O Gd O O O O Th Gd Gd O Th O O Gd O O O O Gd O Gd O", "tags": "111010011010001111101001000000111001010101100100101101010011110010001110222112122122121111221112111212121121212122121122212221212111212212121221111111111111111111111", "positions_angstrom": [[2.66, 5.832, 9.921], [3.52, 4.433, 11.974], [4.728, 0.039, 9.757], [3.048, 6.274, 8.441], [6.325, 7.962, 10.132], [3.704, 4.766, 5.976], [3.866, 1.414, 7.486], [5.427, 0.626, 11.166], [3.754, 2.249, 15.126], [5.513, 8.206, 5.361], [8.37, 3.971, 12.395], [8.765, 9.824, 6.294], [5.03, 0.634, 8.303], [2.208, 0.648, 5.537], [5.3, 2.347, 15.516], [7.016, 0.174, 11.069], [5.626, 7.783, 8.739], [9.45, 0.427, 12.045], [8.535, 1.67, 9.796], [8.962, 6.721, 6.485], [4.383, 6.96, 11.523], [8.94, 5.704, 7.764], [10.147, 10.12, 5.449], [3.098, 5.961, 11.497], [7.987, 1.631, 8.28], [7.657, 6.452, 5.514], [0.04, 3.918, 8.922], [5.44, 9.821, 7.411], [5.764, 9.775, 5.804], [8.961, 4.293, 8.561], [4.731, 10.384, 12.421], [8.643, 0.305, 10.678], [0.643, 1.404, 9.172], [3.611, 1.467, 5.886], [2.461, 5.691, 5.373], [5.957, 7.246, 11.679], [8.666, 0.412, 7.483], [9.832, 3.418, 12.8], [1.766, 6.825, 7.619], [0.684, 10.268, 9.206], [6.324, 6.992, 7.558], [8.009, 4.499, 9.834], [3.392, 2.887, 11.417], [6.371, 1.542, 8.353], [6.106, 6.777, 5.953], [8.371, 4.146, 15.731], [8.414, 3.063, 7.631], [5.112, 5.533, 5.55], [0.968, 0.429, 13.923], [1.471, 6.856, 6.01], [9.614, 9.838, 9.731], [1.69, 9.814, 10.39], [4.819, 0.511, 5.209], [2.646, 1.916, 12.481], [8.879, 8.308, 6.89], [6.673, 5.801, 11.661], [3.632, 4.993, 7.596], [3.628, 3.132, 5.563], [2.003, 6.709, 12.367], [0.139, 3.004, 11.428], [9.88, 0.05, 13.566], [6.321, 8.086, 12.967], [1.202, 9.896, 5.956], [1.726, 8.403, 5.476], [8.13, 5.175, 11.31], [1.096, 9.805, 7.56], [4.09, 7.516, 8.639], [7.354, 10.024, 5.477], [9.766, 2.216, 13.91], [2.41, 3.011, 10.102], [0.787, 2.838, 9.921], [10.402, 6.494, 5.743], [4.167, 9.294, 23.357], [9.424, 9.289, 23.369], [5.314, 0.54, 23.791], [3.084, 9.229, 19.599], [1.783, 3.985, 20.101], [0.387, 2.288, 21.972], [1.83, 2.173, 18.17], [5.639, 5.792, 21.972], [5.31, 4.043, 23.786], [8.778, 6.552, 14.823], [4.163, 5.79, 23.356], [8.17, 2.289, 21.786], [5.742, 0.523, 18.426], [1.505, 0.54, 22.254], [9.714, 5.458, 17.716], [10.113, 5.25, 15.749], [4.576, 9.371, 17.857], [8.482, 5.833, 19.473], [0.39, 9.29, 21.974], [8.165, 5.792, 21.785], [1.769, 0.487, 20.111], [4.64, 2.243, 18.275], [7.192, 2.253, 18.111], [1.5, 7.539, 22.25], [5.831, 3.908, 18.404], [3.162, 2.229, 19.667], [4.222, 7.378, 19.245], [2.874, 0.545, 23.73], [0.532, 0.541, 18.316], [0.067, 7.535, 23.784], [2.926, 5.875, 19.665], [5.309, 7.541, 23.788], [3.486, 8.988, 14.655], [6.908, 5.788, 17.947], [8.128, 0.541, 23.748], [5.884, 7.762, 18.007], [4.164, 2.29, 23.359], [4.282, 4.318, 19.569], [2.912, 5.787, 21.767], [9.428, 7.592, 19.393], [1.501, 4.038, 22.252], [2.918, 9.301, 21.769], [4.27, 0.419, 19.881], [5.645, 9.293, 21.977], [8.497, 2.287, 19.676], [7.065, 4.004, 20.055], [2.87, 4.042, 23.725], [9.422, 2.286, 23.369], [0.385, 5.788, 21.969], [6.929, 7.553, 20.019], [8.124, 7.541, 23.742], [6.755, 4.041, 22.268], [0.066, 4.037, 23.787], [1.967, 5.627, 17.963], [2.917, 2.288, 21.768], [7.195, 9.432, 18.127], [2.87, 7.542, 23.72], [9.593, 4.093, 19.819], [8.362, 9.202, 19.741], [9.896, 10.313, 16.846], [9.419, 5.787, 23.368], [7.007, 0.609, 20.136], [8.124, 4.04, 23.742], [8.174, 9.298, 21.786], [0.629, 3.97, 18.337], [0.071, 0.538, 23.789], [9.794, 2.296, 18.015], [6.759, 0.542, 22.272], [9.279, 6.262, 11.413], [5.644, 2.291, 21.978], [6.754, 7.542, 22.269], [0.78, 3.674, 16.197], [5.58, 9.494, 14.468], [5.832, 0.902, 16.28], [0.845, 6.918, 15.443], [6.511, 2.338, 14.435], [6.809, 8.066, 15.964], [8.305, 1.951, 15.883], [2.482, 10.115, 12.462], [10.486, 6.845, 13.047], [5.616, 3.795, 16.334], [2.703, 7.767, 16.388], [4.882, 2.197, 11.118], [0.202, 4.544, 13.641], [6.791, 5.752, 15.59], [10.087, 8.898, 13.633], [9.562, 0.39, 19.71], [4.668, 6.762, 16.574], [1.869, 9.389, 17.956], [1.729, 2.496, 14.514], [8.51, 0.027, 14.543], [8.996, 8.637, 15.691], [1.864, 7.593, 20.199]]}, "structure_after_r2SCAN": {"cell_angstrom": [10.5, 10.5, 29.0], "elements": "O O O Si O Si O Si O O O Si Si O Si O Si O O Si O O O Si Si O O O Si Si O Si O Si O Si O Si O Si O O Si O Si O O O O Si O O O O O O O O O O Si O Si O Si O O O O O Si O Hf Hf O Hf O O O O O O Hf O Hf Hf O Hf O Hf O O O O O Hf Hf Hf O O Hf O Hf O O O O Hf Hf O O O Hf O O O Hf O O Hf O O O Hf O O O O O O Hf O Hf O O O Hf O O Hf O O Hf O Gd O O O O Th Gd Gd O Th O O Gd O O O O Gd O Gd O", "tags": "111010011010001111101001000000111001010101100100101101010011110010001110222112122122121111221112111212121121212122121122212221212111212212121221111111111111111111111", "positions_angstrom": [[2.621, 5.782, 9.897], [3.572, 4.269, 11.868], [4.781, -0.042, 9.744], [3.048, 6.274, 8.441], [6.393, 7.874, 10.147], [3.704, 4.766, 5.976], [3.866, 1.414, 7.486], [5.543, 0.546, 11.143], [3.964, 2.249, 14.601], [5.513, 8.206, 5.361], [8.521, 3.904, 12.139], [8.765, 9.824, 6.294], [5.03, 0.634, 8.303], [2.208, 0.648, 5.537], [5.494, 2.396, 14.972], [7.131, 0.085, 10.983], [5.633, 7.747, 8.77], [9.58, 0.622, 11.932], [8.583, 1.706, 9.768], [8.962, 6.721, 6.485], [4.486, 6.757, 11.339], [8.94, 5.704, 7.764], [10.147, 10.12, 5.449], [3.172, 5.82, 11.442], [7.987, 1.631, 8.28], [7.657, 6.452, 5.514], [0.04, 3.918, 8.922], [5.44, 9.821, 7.411], [5.764, 9.775, 5.804], [8.961, 4.293, 8.561], [4.912, 10.299, 12.415], [8.731, 0.341, 10.634], [0.719, 1.369, 9.106], [3.611, 1.467, 5.886], [2.461, 5.691, 5.373], [5.995, 7.126, 11.654], [8.666, 0.412, 7.483], [10.013, 3.497, 12.544], [1.766, 6.825, 7.619], [0.734, 10.228, 9.187], [6.324, 6.992, 7.558], [7.847, 4.45, 9.709], [3.514, 2.756, 11.183], [6.371, 1.542, 8.353], [6.106, 6.777, 5.953], [8.473, 4.297, 15.224], [8.414, 3.063, 7.631], [5.112, 5.533, 5.55], [1.16, 0.578, 13.898], [1.471, 6.856, 6.01], [9.651, 9.836, 9.699], [1.712, 9.676, 10.32], [4.819, 0.511, 5.209], [2.726, 1.722, 12.128], [8.879, 8.308, 6.89], [6.766, 5.71, 11.769], [3.632, 4.993, 7.596], [3.628, 3.132, 5.563], [2.206, 6.6, 12.41], [0.411, 3.01, 11.292], [10.179, 0.133, 13.365], [6.255, 7.818, 13.057], [1.202, 9.896, 5.956], [1.726, 8.403, 5.476], [8.139, 5.12, 11.154], [1.096, 9.805, 7.56], [4.09, 7.516, 8.639], [7.354, 10.024, 5.477], [9.988, 2.373, 13.699], [2.57, 2.986, 9.845], [0.933, 2.822, 9.769], [10.402, 6.494, 5.743], [4.497, 9.311, 22.79], [9.754, 9.306, 22.802], [5.644, 0.558, 23.224], [3.389, 9.23, 19.066], [2.063, 4.011, 19.541], [0.718, 2.306, 21.405], [2.076, 2.21, 17.628], [5.97, 5.81, 21.405], [5.64, 4.06, 23.219], [8.954, 6.585, 14.128], [4.493, 5.807, 22.789], [8.5, 2.306, 21.219], [6.015, 0.552, 17.903], [1.835, 0.558, 21.687], [9.868, 5.469, 17.256], [10.193, 5.34, 15.286], [4.946, 9.412, 17.131], [8.695, 5.836, 18.976], [0.721, 9.307, 21.406], [8.495, 5.809, 21.218], [2.09, 0.52, 19.583], [4.905, 2.266, 17.772], [7.437, 2.287, 17.585], [1.83, 7.556, 21.683], [6.11, 3.95, 17.862], [3.425, 2.256, 19.104], [4.39, 7.381, 18.478], [3.204, 0.562, 23.162], [0.797, 0.538, 17.947], [0.397, 7.552, 23.217], [3.186, 5.858, 19.137], [5.64, 7.558, 23.22], [3.358, 9.0, 14.41], [7.054, 5.803, 17.492], [8.458, 0.558, 23.18], [6.222, 7.77, 17.526], [4.495, 2.307, 22.792], [4.548, 4.374, 18.986], [3.243, 5.804, 21.2], [9.68, 7.564, 18.938], [1.831, 4.056, 21.684], [3.249, 9.318, 21.202], [4.561, 0.402, 19.304], [5.975, 9.31, 21.41], [8.765, 2.297, 19.159], [7.334, 4.012, 19.524], [3.2, 4.059, 23.158], [9.752, 2.303, 22.801], [0.715, 5.805, 21.401], [7.199, 7.604, 19.474], [8.455, 7.558, 23.175], [7.085, 4.058, 21.701], [0.397, 4.054, 23.219], [2.183, 5.66, 17.44], [3.248, 2.305, 21.201], [7.39, 9.474, 17.687], [3.201, 7.56, 23.152], [9.853, 4.068, 19.291], [8.753, 9.286, 19.137], [9.961, 9.774, 17.101], [9.749, 5.804, 22.8], [7.306, 0.66, 19.589], [8.454, 4.057, 23.175], [8.504, 9.315, 21.219], [0.832, 3.978, 17.817], [0.401, 0.555, 23.222], [10.055, 2.236, 17.451], [7.09, 0.559, 21.704], [9.276, 6.203, 11.004], [5.974, 2.308, 21.411], [7.085, 7.559, 21.702], [0.972, 3.871, 15.745], [5.491, 9.294, 14.631], [6.046, 0.964, 15.749], [0.784, 7.086, 15.181], [6.707, 2.434, 13.894], [7.232, 7.984, 15.689], [8.378, 2.123, 15.405], [2.582, 9.958, 12.455], [10.581, 6.945, 12.536], [5.805, 3.825, 15.807], [2.767, 7.637, 16.079], [5.033, 2.127, 10.985], [0.348, 4.691, 13.26], [6.876, 5.932, 14.812], [10.522, 9.035, 13.132], [9.895, 0.522, 19.425], [4.938, 7.047, 15.774], [2.226, 9.481, 17.48], [1.942, 2.692, 14.127], [8.96, 0.062, 14.449], [9.35, 8.552, 15.361], [2.185, 7.611, 19.646]]}, "run_times": ["melt and quench of 2 cells with the learned potential PET-MAD, 64 runs (165 atoms): 2,091 to 6,829 s each on 4 vCPUs (AMD EPYC, Intel Xeon).", "r²SCAN relaxation in VASP, 128 runs (165 atoms): 1,042 to 4,880 s each on 16 vCPUs (AMD EPYC, Intel Xeon).", "HSE06 single point in VASP, 4 runs (165 atoms): 1,781 to 2,546 s each on 16 vCPUs (AMD EPYC)."]}